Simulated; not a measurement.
{"formula": "TiMnSb", "space_group": "Pnma", "property": "relaxed structure and formation energy", "method": {"name": "r²SCAN", "program": "dft", "known_error": "On magnetic metals in our tests, it missed measured formation enthalpies by 0.08 eV per atom and volumes by 2% on average. Its competing phases and elements may have used any of our builds. Put on one zero, their energies agreed within 0.13 meV per atom in nine of ten, but about one magnetic run in fifty ended in another state."}, "notes": ["The values with spin–orbit coupling rest on a further run, with no atom moved and the spins started along c. All the others leave it out.", "The hull is built from a list of measured and predicted phases of these elements, in the same method. Most of those were relaxed by a learned potential and then loosely by DFT, which in a few left the potential's cell as it was.", "In our tests the cohesive energies of 22 transition metals missed by 0.4 eV per atom on average, and a compound carries its elements' errors in proportion.", "The states at the Fermi level are averaged over about 0.1 eV.", "The formation energy is relative to ω-Ti (lower in r²SCAN than its usual form), antiferromagnetic δ-Mn (lower in r²SCAN than its usual form) and rhombohedral Sb.", "r²SCAN can give a metal moments that are too large, or that the real one lacks, and can choose the wrong order.", "r²SCAN's large moments on Mn made several metals' volumes over 5% too large in our tests."], "values": {"formation_energy_eV_per_atom": -0.386, "energy_above_hull_meV_per_atom": 17, "cohesive_energy_eV_per_atom": 3.87, "band_gap_eV": 0.0, "states_at_fermi_level_per_eV_per_atom": 0.29, "unenhanced_sommerfeld_coefficient_mJ_per_K2_per_mol_of_atoms": 0.68, "density_g_per_cm3": 6.78, "volume_Å3_per_atom": 18.34, "magnetic_order": "ferrimagnetic", "kind_of_order_is_decided_in_this_method": true, "net_moment_μB_per_formula_unit": 2.02, "formation_energy_with_spin_orbit_eV_per_atom": -0.385, "band_gap_with_spin_orbit_eV": 0.0, "states_at_fermi_level_with_spin_orbit_per_eV_per_atom": 0.29, "dimensions_of_bonding": 3, "is_polar": false, "nearest_neighbours_Å": {"Mn–Sb": 2.66, "Ti–Sb": 2.86}, "neighbours": {"Ti": "5 Sb (1 at 2.86, 2 at 2.87 and 2 at 2.89 Å), 5 Mn (1 at 2.86, 2 at 2.90 and 2 at 3.20 Å) and 2 Ti at 3.47 Å", "Mn": "4 Sb (1 at 2.66, 2 at 2.69 and 1 at 2.78 Å), 2 Mn at 2.84 Å and 5 Ti (1 at 2.86, 2 at 2.90 and 2 at 3.20 Å)", "Sb": "4 Mn (1 at 2.66, 2 at 2.69 and 1 at 2.78 Å) and 5 Ti (1 at 2.86, 2 at 2.87 and 2 at 2.89 Å)"}, "shortest_distances_of_other_pairs_Å": {"Sb–Sb": 3.99}, "lowest_mixture_of_other_formulas": [{"formula": "TiSb", "space_group": "P6_3/mmc", "share_of_atoms": 0.667, "formation_energy_eV_per_atom": -0.567, "structure_is_from": "the Materials Project"}, {"formula": "Mn", "share_of_atoms": 0.333}], "energy_above_that_mixture_meV_per_atom": -8}, "structure": {"cell": {"a": 6.859, "b": 3.99, "c": 8.043}, "sites": [["Ti", "4c", 0.0577, 0.25, 0.2185], ["Mn", "4c", 0.1217, 0.25, 0.5701], ["Sb", "4c", 0.2192, 0.25, 0.8908]], "relaxed_in": "r²SCAN", "before_relaxation": {"source": "a guess, made by putting other elements into a known structure and scaling its cell", "space_group": "Pnma", "cell": {"a": 6.694, "b": 4.196, "c": 7.298}, "sites": [["Ti", "4c", 0.0039, 0.25, 0.2055], ["Mn", "4c", 0.1443, 0.25, 0.5623], ["Sb", "4c", 0.2704, 0.25, 0.8911]]}}, "notes_on_the_results": {"notes": ["DFT reaches this structure both by itself and after a learned potential has taken the relaxation's first steps. No distortion of lower symmetry was looked for, except any that an order of spins or orbitals brings, so the crystal may be unstable against one.", "The crystal lies 17 meV per atom above another structure of this formula, one from Alexandria in space group P4/nmm. That structure has a formation energy of −0.403 eV per atom and 18.4 Å³ per atom, and is listed with 6 atoms in its primitive cell. On its own mesh of k-points, that structure's gap is zero in r²SCAN (a full calculation may find another magnetic order, and a gap that differs by about 1 eV).", "It has no gap, as the valence and conduction bands overlap, by at least 0.31 eV.", "With spin–orbit coupling it has no gap, as the valence and conduction bands, of both spins together, overlap by at least 0.31 eV. Without it there is none, as they overlap by at least 0.31 eV. The two overlaps come from different k-points, so a change in them needn't all be the coupling's."]}, "run_times": {"relaxation_and_ground_state": ["The learned potential PET-OMat, first guess at the structure, which DFT may not use (12 atoms): 13 s on 4 vCPUs (Intel Xeon).", "r²SCAN single point, 2 runs (12 atoms, spin-polarised): 65 s (54 k-points) and 66 s (48 k-points) on 4 vCPUs (Intel Xeon).", "r²SCAN single point, 3 runs (12 atoms, spin-polarised, light settings): from 22 s (216 k-points) to 32 s (224 k-points) on 16 vCPUs (Intel Xeon), summing to 85 s.", "r²SCAN relaxation, 6 runs (spin-polarised): from 6 s (12 atoms, 72 k-points, 2 steps) to 1.9 min (24 atoms, 90 k-points, 6 steps) on 16 vCPUs, summing to 3.8 min.", "r²SCAN single point, 25 runs (spin-polarised): from 10 s (12 atoms, 224 k-points, light settings) to 64 s (48 atoms, 54 k-points, light settings) on 16 vCPUs, summing to 11 min.", "r²SCAN single point (12 atoms, 54 k-points, spin-polarised): 18 s on 4 vCPUs (Intel Xeon).", "r²SCAN single point with band energies, 3 runs (12 atoms, 400 k-points, spin-polarised): from 23 s (bands at 15 k-points) to 47 s (bands at 198 k-points) on 16 vCPUs (Intel Xeon), summing to 1.9 min.", "r²SCAN single point with density of states (12 atoms, 108 k-points, 864-point k-mesh for the density of states, spin-polarised): 23 s on 16 vCPUs (Intel Xeon).", "r²SCAN+SOC single point with density of states (12 atoms, 108 k-points, 864-point k-mesh for the density of states): 69 s on 16 vCPUs (Intel Xeon).", "r²SCAN+SOC single point with band energies (12 atoms, 108 k-points, bands at 23 k-points): 35 s on 16 vCPUs (Intel Xeon).", "Together these used 5.6 vCPU-hours."]}}